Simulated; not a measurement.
{"material": "amorphous SiO₂/largely crystalline HfO₂ with an oxide layer of 75% Lu and 25% Ti", "family": "dipole layers between amorphous silica and largely crystalline hafnia", "design": {"dopant": "Lu", "codopant": "Ti", "share": 25}, "added_cations_1e14_per_cm2": {"Lu": 5.44, "Ti": 1.81}, "method": "Learned potentials made this structure. NEP89 quenched the two films, and PET-MAD relaxed them, and then, with every mass set to 25 u, melted the middle of the stack at 5000 K, held it at 3200 K for 4.5 ps, cooled it to 1400 K in 9 ps and then to 100 K, and relaxed it. r²SCAN at 500 eV (PAW, Γ point, dipole correction) then relaxed it for up to 12 steps, towards 0.12 eV/Å. Atoms tagged 0 stayed where the potentials put them, and those tagged 2 moved as one body. The undoped stacks' and crystalline oxides' values were calculated beforehand in the DFT code, with the same PAW files. A threshold shift is the vacuum step of a blank, which is the same stack with a layer of HfO₂, less this stack's.", "check_against_measurements": "This method missed its check: for six elements, differences between mean shifts were 0.32 V off, where 0.25 was allowed and predicting no change gives 0.44. That supports a large change's direction, and not its size. The other quantities are unchecked. No measured shift was compared for Lu. Measured with Ti alone, in other stacks: about +0.25 V for 1 nm of its oxide (Maeng et al., Applied Physics Letters 96, 082905, 2010).", "limits": "There is no silicon channel, gate metal or fixed charge, and the layer was put at the interface by hand. The potentials have no explicit long-range electrostatics. PET-MAD's energies favour large dipoles more than r²SCAN's do, so it probably exaggerates differences between layers. The slab's free faces can set its gap. The melt's height is fixed by an assumed volume for each oxide, which the added thickness mostly repeats.", "note": "This is one small glass. Its step scatters from glass to glass by 0.6 to 1.2 V, depending on the layer, so only the mean of many is a prediction. A state's shares are as the DFT code divides it among the atoms, and another division would give other shares.", "zero_of_the_shifts": "The blank only adds HfO₂ to HfO₂, which should shift nothing, yet its vacuum step lies 0.26 ± 0.05 V from that of the stack with no layer, for an unknown cause. So the zero of these shifts is unsure by about that much, and those from the blank were mostly more negative than the measured ones. This layer's mean shift is negative from the blank and positive from the stack with no layer, so the calculation doesn't show which way it moves a threshold.", "threshold_shift_of_all_cells_V": {"mean": -0.221, "standard_error": 0.071, "cells": 128, "mean_from_the_stack_with_no_layer": 0.044}, "r2SCAN": {"vacuum_step_hafnia_less_silica_eV": -1.254, "slab_gap_eV": 3.5, "highest_filled_state_shares": {"O": 0.96, "Si": 0.0, "Hf": 0.04, "Ti": 0.0, "Lu": 0.0}, "lowest_empty_state_shares": {"O": 0.21, "Si": 0.01, "Hf": 0.03, "Ti": 0.74, "Lu": 0.01}, "threshold_shift_V": -0.604, "largest_force_left_eV_per_angstrom": 0.084, "dopants": {"Lu": {"effective_coordination_number": 5.21, "oxygen_bond_angstrom": 2.198, "share_of_its_oxygens_on_Si": 0.44, "share_of_its_oxygens_on_Hf": 0.64}, "Ti": {"effective_coordination_number": 3.95, "oxygen_bond_angstrom": 1.829, "share_of_its_oxygens_on_Si": 0.56, "share_of_its_oxygens_on_Hf": 0.33}}, "Si_O_Si_bridges": 40, "oxygens_on_one_Si": 16, "O_O_bonds": 0}, "structure_from_the_learned_potentials": {"cell_angstrom": [10.5, 10.5, 29.0], "elements": "O O Si O Si O O O O O Si Si O O O O O O O Si O O Si O O O O O Si O O O O Si O Si O Si O O Si O O O Si O O O Si O Si Si Si Si Si O O O O O O O O O Si Si Si Si O Si O Si Hf O O O Hf Hf O O O O O O Hf Hf O O O O O O O O O O O O O O O Hf Hf O O Hf Hf O O Hf Hf O O O Hf O O Hf Hf Hf O Hf O O O O O Hf O O Hf Hf O Hf O O O O Hf Hf O O Hf Hf O O O O O O O O O Ti O Lu O Lu Lu Lu Lu Lu O O Ti", "tags": "000100110111100000111011001101010000010101100100101111111100111110000000112212212121222121111221222222112111122221221122112121122211211112121112111111111111111111111", "positions_angstrom": [[3.497, 2.172, 6.199], [4.709, 10.22, 8.526], [0.591, 2.062, 8.561], [7.384, 2.543, 9.118], [2.102, 1.363, 6.209], [1.678, 7.81, 5.101], [0.727, 1.898, 10.146], [4.768, 5.171, 12.903], [9.574, 1.588, 8.217], [8.459, 0.598, 10.535], [7.011, 4.002, 9.627], [9.248, 5.313, 11.439], [5.814, 4.093, 10.713], [1.025, 2.388, 5.544], [9.637, 4.157, 6.292], [4.038, 8.484, 5.753], [7.383, 0.137, 8.168], [5.687, 0.768, 6.359], [5.122, 8.382, 10.287], [5.275, 5.457, 11.442], [9.639, 6.646, 10.603], [10.448, 8.305, 8.834], [4.73, 1.0, 9.545], [8.341, 4.479, 10.414], [1.365, 6.654, 7.482], [8.922, 6.267, 7.913], [7.751, 8.001, 9.517], [2.387, 7.919, 9.756], [2.509, 8.99, 5.859], [5.128, 2.189, 13.705], [2.26, 10.498, 5.334], [3.381, 1.056, 10.397], [4.19, 7.248, 8.13], [8.236, 1.189, 9.036], [9.948, 6.637, 5.566], [6.011, 10.142, 7.5], [7.526, 5.428, 5.872], [3.938, 7.423, 9.701], [5.747, 3.474, 6.274], [7.097, 9.169, 11.788], [4.978, 2.168, 6.814], [8.536, 5.533, 12.899], [0.134, 4.538, 11.749], [4.911, 2.234, 8.457], [9.001, 5.64, 6.421], [6.517, 6.549, 11.384], [5.216, 6.1, 6.234], [1.629, 1.094, 7.758], [9.978, 1.558, 14.523], [0.963, 3.523, 7.921], [6.646, 8.015, 10.72], [9.189, 7.293, 9.165], [7.187, 0.302, 11.519], [2.565, 7.784, 15.721], [8.584, 6.382, 14.281], [4.065, 6.038, 10.508], [10.316, 2.33, 13.137], [4.034, 8.264, 16.19], [6.573, 4.87, 8.327], [2.074, 9.091, 7.412], [7.417, 0.89, 12.997], [5.893, 0.832, 10.684], [2.175, 2.854, 12.325], [2.324, 7.508, 14.171], [0.795, 3.605, 12.87], [6.244, 4.941, 6.72], [4.938, 7.596, 6.762], [1.471, 7.997, 8.407], [6.199, 8.6, 7.034], [1.042, 6.544, 5.883], [1.518, 5.007, 5.599], [0.704, 3.779, 6.319], [6.242, 5.118, 19.533], [7.281, 7.153, 14.976], [6.296, 6.573, 22.083], [9.796, 4.05, 21.894], [9.764, 4.84, 19.322], [8.046, 5.457, 22.376], [8.042, 9.336, 23.829], [2.051, 2.009, 18.226], [6.296, 4.048, 21.892], [5.05, 1.523, 17.501], [2.796, 6.572, 22.085], [6.889, 7.203, 18.89], [4.545, 5.458, 22.375], [1.044, 0.21, 22.361], [8.049, 6.898, 23.896], [8.195, 1.955, 18.202], [9.795, 1.329, 22.075], [5.708, 3.206, 19.188], [2.855, 4.308, 18.29], [8.544, 2.157, 15.04], [1.691, 7.999, 19.203], [4.543, 9.337, 23.833], [4.546, 6.897, 23.899], [9.624, 6.565, 18.226], [6.293, 9.3, 21.88], [4.544, 4.084, 23.845], [9.796, 6.575, 22.074], [4.543, 1.642, 23.89], [9.796, 9.303, 21.878], [6.296, 8.047, 23.466], [4.777, 3.564, 17.198], [1.387, 9.018, 15.964], [2.796, 9.298, 21.879], [7.883, 6.738, 17.118], [8.416, 3.372, 16.719], [4.765, 0.178, 20.218], [7.719, 4.786, 17.94], [1.044, 5.458, 22.374], [9.796, 8.045, 23.461], [1.046, 4.084, 23.846], [1.045, 1.641, 23.892], [6.186, 9.872, 18.154], [2.796, 8.046, 23.466], [2.794, 1.324, 22.074], [0.034, 2.823, 19.739], [9.774, 0.978, 19.471], [9.795, 2.791, 23.474], [6.295, 2.79, 23.472], [1.448, 10.289, 12.253], [1.704, 0.704, 16.806], [8.044, 4.083, 23.848], [3.249, 0.618, 15.555], [2.794, 4.048, 21.89], [6.435, 3.205, 15.96], [7.939, 0.248, 20.158], [4.544, 0.208, 22.36], [1.04, 6.896, 23.896], [6.295, 1.325, 22.078], [6.083, 8.785, 19.797], [4.66, 10.18, 16.561], [8.045, 1.641, 23.894], [2.757, 9.549, 19.776], [5.178, 5.46, 17.753], [8.712, 8.515, 16.715], [1.135, 5.17, 20.076], [1.044, 9.336, 23.832], [2.022, 3.278, 19.772], [8.045, 0.211, 22.36], [10.471, 10.486, 17.895], [3.073, 10.1, 17.925], [6.3, 1.279, 19.079], [2.795, 2.79, 23.47], [4.47, 5.512, 20.317], [0.577, 2.013, 15.641], [1.085, 0.234, 20.268], [6.341, 0.053, 15.329], [8.107, 5.253, 20.339], [9.532, 7.699, 13.957], [9.867, 10.446, 14.422], [8.914, 5.414, 15.574], [10.219, 3.99, 17.479], [6.561, 1.72, 14.509], [4.291, 8.115, 19.646], [1.472, 4.423, 16.297], [3.44, 3.764, 15.772], [0.829, 8.88, 13.693], [3.662, 3.68, 13.703], [3.195, 6.395, 18.801], [8.062, 9.236, 14.832], [0.208, 8.321, 17.681], [1.354, 4.396, 14.148], [2.003, 6.572, 16.729], [1.889, 1.224, 11.359]]}, "structure_after_r2SCAN": {"cell_angstrom": [10.5, 10.5, 29.0], "elements": "O O Si O Si O O O O O Si Si O O O O O O O Si O O Si O O O O O Si O O O O Si O Si O Si O O Si O O O Si O O O Si O Si Si Si Si Si O O O O O O O O O Si Si Si Si O Si O Si Hf O O O Hf Hf O O O O O O Hf Hf O O O O O O O O O O O O O O O Hf Hf O O Hf Hf O O Hf Hf O O O Hf O O Hf Hf Hf O Hf O O O O O Hf O O Hf Hf O Hf O O O O Hf Hf O O Hf Hf O O O O O O O O O Ti O Lu O Lu Lu Lu Lu Lu O O Ti", "tags": "000100110111100000111011001101010000010101100100101111111100111110000000112212212121222121111221222222112111122221221122112121122211211112121112111111111111111111111", "positions_angstrom": [[3.497, 2.172, 6.199], [4.709, 10.22, 8.526], [0.591, 2.062, 8.561], [7.374, 2.535, 9.114], [2.102, 1.363, 6.209], [1.678, 7.81, 5.101], [0.713, 1.92, 10.145], [4.811, 5.206, 12.897], [9.574, 1.588, 8.217], [8.462, 0.589, 10.527], [7.032, 4.0, 9.62], [9.274, 5.306, 11.402], [5.853, 4.104, 10.723], [1.025, 2.388, 5.544], [9.637, 4.157, 6.292], [4.038, 8.484, 5.753], [7.383, 0.137, 8.168], [5.687, 0.768, 6.359], [5.126, 8.392, 10.282], [5.312, 5.476, 11.43], [9.638, 6.65, 10.582], [10.448, 8.305, 8.834], [4.731, 1.001, 9.536], [8.387, 4.457, 10.373], [1.365, 6.654, 7.482], [8.922, 6.267, 7.913], [7.756, 8.025, 9.508], [2.392, 7.912, 9.752], [2.509, 8.99, 5.859], [5.127, 2.195, 13.63], [2.26, 10.498, 5.334], [3.374, 1.06, 10.364], [4.19, 7.248, 8.13], [8.236, 1.189, 9.036], [9.948, 6.637, 5.566], [6.011, 10.142, 7.5], [7.526, 5.428, 5.872], [3.946, 7.426, 9.701], [5.747, 3.474, 6.274], [7.098, 9.185, 11.79], [4.978, 2.168, 6.814], [8.533, 5.51, 12.844], [0.18, 4.574, 11.722], [4.911, 2.234, 8.457], [9.001, 5.64, 6.421], [6.546, 6.566, 11.368], [5.216, 6.1, 6.234], [1.629, 1.094, 7.758], [9.955, 1.559, 14.432], [0.963, 3.523, 7.921], [6.652, 8.033, 10.712], [9.186, 7.303, 9.154], [7.185, 0.313, 11.503], [2.559, 7.842, 15.678], [8.546, 6.402, 14.2], [4.094, 6.036, 10.496], [10.285, 2.359, 13.057], [3.95, 8.287, 16.414], [6.573, 4.87, 8.327], [2.074, 9.091, 7.412], [7.434, 0.927, 12.963], [5.885, 0.836, 10.68], [2.182, 2.862, 12.281], [2.481, 7.673, 14.1], [0.81, 3.612, 12.841], [6.244, 4.941, 6.72], [4.938, 7.596, 6.762], [1.471, 7.997, 8.407], [6.199, 8.6, 7.034], [1.042, 6.544, 5.883], [1.518, 5.007, 5.599], [0.704, 3.779, 6.319], [6.269, 5.247, 19.484], [7.235, 7.201, 14.821], [6.302, 6.868, 21.958], [9.802, 4.345, 21.768], [9.732, 4.958, 19.228], [8.052, 5.752, 22.25], [8.048, 9.632, 23.703], [1.956, 2.408, 17.886], [6.302, 4.343, 21.766], [5.143, 1.678, 17.299], [2.802, 6.867, 21.959], [6.875, 7.358, 18.831], [4.551, 5.753, 22.25], [1.05, 0.505, 22.235], [8.055, 7.193, 23.77], [8.249, 2.108, 18.105], [9.801, 1.624, 21.95], [5.698, 3.35, 19.075], [3.017, 4.564, 18.219], [8.545, 2.136, 15.008], [1.752, 8.179, 18.939], [4.549, 9.632, 23.707], [4.552, 7.192, 23.773], [9.547, 6.673, 18.116], [6.299, 9.596, 21.754], [4.55, 4.379, 23.719], [9.802, 6.87, 21.948], [4.549, 1.937, 23.764], [9.802, 9.598, 21.752], [6.302, 8.342, 23.34], [4.946, 3.729, 17.051], [1.378, 9.059, 15.896], [2.802, 9.593, 21.753], [7.77, 6.794, 17.051], [8.489, 3.508, 16.582], [4.808, 0.436, 20.108], [7.752, 4.827, 17.91], [1.05, 5.753, 22.248], [9.802, 8.34, 23.335], [1.052, 4.379, 23.72], [1.051, 1.936, 23.766], [6.186, 10.018, 18.062], [2.802, 8.342, 23.34], [2.801, 1.619, 21.948], [0.08, 2.994, 19.639], [9.792, 1.167, 19.344], [9.802, 3.086, 23.348], [6.301, 3.085, 23.346], [1.436, 10.296, 12.194], [1.699, 0.834, 16.735], [8.05, 4.378, 23.722], [3.225, 0.627, 15.445], [2.8, 4.343, 21.764], [6.515, 3.354, 15.786], [7.949, 0.45, 20.054], [4.55, 0.503, 22.234], [1.047, 7.191, 23.77], [6.301, 1.62, 21.952], [6.124, 8.972, 19.726], [4.649, 10.306, 16.506], [8.051, 1.936, 23.768], [2.732, 9.692, 19.671], [5.386, 5.666, 17.545], [8.6, 8.583, 16.608], [1.106, 5.347, 19.945], [1.05, 9.631, 23.706], [2.064, 3.59, 19.644], [8.051, 0.506, 22.234], [10.492, 10.596, 17.807], [3.121, 10.443, 17.909], [6.32, 1.43, 18.955], [2.801, 3.085, 23.344], [4.513, 5.797, 20.157], [0.563, 2.041, 15.518], [1.131, 0.475, 20.14], [6.291, 0.076, 15.23], [8.111, 5.501, 20.245], [9.547, 7.678, 13.903], [9.861, 10.449, 14.317], [8.819, 5.435, 15.497], [10.23, 4.14, 17.383], [6.559, 1.765, 14.456], [4.319, 8.356, 19.575], [1.584, 4.342, 16.332], [3.566, 3.834, 15.692], [0.834, 8.892, 13.632], [3.68, 3.702, 13.637], [3.462, 6.706, 18.391], [8.007, 9.271, 14.697], [0.118, 8.41, 17.548], [1.381, 4.367, 14.134], [1.986, 6.572, 16.564], [1.891, 1.239, 11.33]]}, "run_times": ["melt and quench of 2 cells with the learned potential PET-MAD, 64 runs (165 atoms): 2,186 to 5,502 s each on 4 vCPUs (AMD EPYC, Intel Xeon).", "r²SCAN relaxation, 128 runs (165 atoms): 105 to 862 s each on 16 vCPUs (AMD EPYC, Intel Xeon).", "HSE06 single point, 4 runs (165 atoms): 472 to 562 s each on 16 vCPUs (AMD EPYC)."]}